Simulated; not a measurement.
{"molecule": "Sb(tBu)Cl2", "what": "The cross section and rate for the ionisation of (tert-butyl)dichloroantimony by electrons, with its polarisability, in the gas", "formula": "C4H9Cl2Sb", "ligands": {"tBu": "tert-butyl"}, "about": "Each species is calculated as one molecule in vacuum, in its lowest form found. Molecules are chosen to fill series, and some have never been made.", "series": ["The ions of M(tBu)Cl2, in the gas", "The ions of SbCl2X, in the gas", "The ions of Sb(tBu)X2, in the gas"], "method": {"structure": "The lowest form found of the neutral, a singlet, from starts that the learned potential OrbMol-v2 proposed. It was relaxed in ωB97X-D3(BJ), in PySCF.", "cross_section": "The binary-encounter-Bethe (BEB) model of Kim and Rudd (Phys. Rev. A 50, 3954), a formula with no fitted constant, on the binding and kinetic energies of Hartree–Fock orbitals from PySCF 2.15.1. Those are in def2-TZVP. The level with the largest share (93%) of the orbital that ωB97X-D3(BJ)'s ion lacks is moved to ωB97M-V's vertical ionisation energy, as is any that lies above that, and the others keep Hartree–Fock's energies, which are often too deep. The rates depend strongly on those levels, so they're rougher than the peak. It's the total over all the ions that a collision gives, but leaves out excitation followed by autoionisation. Orbitals of like energies are listed together. Atoms beyond Ne have that basis uncontracted, and SBKJC core potentials, after Huo and Kim (Chem. Phys. Lett. 319, 576). Ionisation from those cores is left out.", "on_G₀W₀'s_levels": "The same sum, on ωB97X-D3(BJ)'s orbitals in that basis, with their binding energies from PySCF's G₀W₀ (density-fitted, by analytic continuation), and with no level moved. Each estimates a band of the photoelectron spectrum, without spin–orbit coupling, though beyond about 20 eV a real band often breaks up into satellites. Levels that DFT puts deeper than 40 eV only keep DFT's energies, and are marked so. A level's make-up is Löwdin's, in the free atoms' orbitals.", "dipole_and_polarisability": "ωB97M-V without its VV10 term, in PySCF, with all electrons in x2c-TZVPPall and diffuse functions. The polarisability is the electronic part alone, from the dipole in small static fields."}, "checks_against_measurements": ["On 13 measured peak cross sections of main-group molecules (etchants, CO2 and halides of Si, Ga, Ge and Sn), BEB on Hartree–Fock's levels is off by a mean of 1.54 Å² (20.6%), and it misses the limits that were set beforehand (20% in values, 50% in their differences, and 85% of those with the right sign). Its mean signed error is -9.8%, and its largest is 3.71 Å². Its differences between related molecules are 38% off, and 10 of the 11 that are clearly not zero have the right sign. On those 13, BEB on G₀W₀'s levels is off by 22.7%, and misses the limits too. On 7 more (alcohols, oxides of nitrogen and C2H2), which are too few to judge, the two are off by 12.5% and 20.6%, or 16.1% and 19.5% with a rough value for SiMe4.", "The rates, and the cross sections away from the peak, aren't checked.", "On 240 measured photoelectron bands up to 20 eV, of 50 small closed-shell molecules with no metal (matched in order), G₀W₀ is off by a mean of 0.24 eV (1.6%) and at most 1.0 eV, which passes the limit of 3% that was set beforehand. On 58 measured first bands of closed shells, many with heavy atoms, G₀W₀ is off by a mean of 0.15 eV (1.3%) and at most 0.5 eV, which passes the limit of 3% that was set beforehand. Radicals' aren't checked.", "On 16 measured polarisabilities (of hydrides, halides, three metallocenes and OsO4), ωB97M-V is off by a mean of 0.31 Å³ (3.6%), which passes the limit of 6% that was set beforehand, as do its trends. It had no case like this one, so this counts as unchecked."], "vertical_ionisation_energy_eV": {"ωB97M-V": 9.02, "PBE0-D3(BJ)": 8.83, "r²SCAN-D4": 8.7, "B2GP-PLYP-D3(BJ)": 8.97, "CCSD(T)": 9.08}, "Hartree–Fock_orbitals_[binding_eV,kinetic_eV,electrons]": [[9.5, 21.6, 2, "moved to the ionisation energy"], [11.6, 24.2, 2], [12.1, 24.2, 2], [12.4, 24.3, 2], [12.9, 23.5, 2], [13.2, 23.8, 2], [13.4, 31.6, 4], [14.0, 22.2, 2], [14.5, 28.2, 2], [15.2, 25.7, 4], [16.8, 23.1, 2], [16.8, 24.8, 4], [19.1, 23.1, 2], [21.4, 26.7, 2], [25.8, 34.7, 4], [29.0, 14.6, 2], [29.4, 19.9, 2], [30.3, 27.2, 2], [305.9, 435.9, 8]], "BEB_cross_section_Å²": {"10 eV": 0.21, "12 eV": 0.677, "15 eV": 2.68, "20 eV": 7.46, "30 eV": 14.2, "50 eV": 19.6, "70 eV": 20.5, "100 eV": 19.7, "200 eV": 15.3, "500 eV": 8.77, "1000 eV": 5.27}, "its_peak": {"eV": 70, "Å²": 20.5}, "BEB_rate_coefficient_for_Maxwellian_electrons_m³_per_s": {"kT = 2 eV": {"value": 4.8e-16, "with_the_methods'_highest_and_lowest_ionisation_energies": [4.7e-16, 5.4e-16]}, "kT = 3 eV": {"value": 3.9e-15, "with_the_methods'_highest_and_lowest_ionisation_energies": [3.9e-15, 4.2e-15]}, "kT = 5 eV": {"value": 2.6e-14, "with_the_methods'_highest_and_lowest_ionisation_energies": [2.6e-14, 2.7e-14]}, "kT = 10 eV": {"value": 1.4e-13, "with_the_methods'_highest_and_lowest_ionisation_energies": [1.4e-13, 1.4e-13]}}, "on_G₀W₀'s_levels": {"G₀W₀_levels_[binding_eV,kinetic_eV,electrons,make-up]": [[9.2, 23.5, 2, "34% Sb 5p, 27% C 2p"], [11.1, 24.4, 2, "60% Cl 3p"], [11.3, 24.5, 2, "98% Cl 3p"], [11.5, 24.7, 2, "90% Cl 3p"], [12.0, 24.2, 2, "65% Cl 3p"], [12.3, 33.5, 2, "67% C 2p, 20% H 1s"], [12.4, 27.1, 4, "42% Cl 3p, 36% C 2p"], [13.3, 25.1, 2, "45% Cl 3p, 26% C 2p"], [13.5, 26.7, 2, "41% C 2p, 30% H 1s"], [14.2, 25.6, 4, "55% C 2p, 32% H 1s"], [15.5, 26.2, 4, "66% C 2p, 26% H 1s"], [15.6, 21.7, 2, "47% C 2p, 20% H 1s"], [17.4, 28.0, 2, "33% C 2p"], [19.0, 22.5, 2, "28% C 2p, 25% Sb 5s"], [22.7, 35.5, 4, "48% C 2s, 32% H 1s"], [24.5, 14.7, 2, "90% Cl 3s"], [25.1, 24.1, 2, "47% Cl 3s, 30% C 2s"], [25.8, 23.3, 2, "35% C 2s, 33% Cl 3s"], [279.9, 435.5, 8, "99% C 1s", "DFT's"]], "BEB_cross_section_Å²": {"10 eV": 0.147, "12 eV": 0.778, "15 eV": 3.6, "20 eV": 9.15, "30 eV": 16.7, "50 eV": 22.3, "70 eV": 23.1, "100 eV": 22.0, "200 eV": 16.9, "500 eV": 9.61, "1000 eV": 5.75}, "its_peak": {"eV": 68, "Å²": 23.1}, "BEB_rate_coefficient_for_Maxwellian_electrons_m³_per_s": {"kT = 2 eV": 5.7e-16, "kT = 3 eV": 4.8e-15, "kT = 5 eV": 3.2e-14, "kT = 10 eV": 1.7e-13}, "agreement": "Its first level, at 9.23 eV, is 2% above ωB97M-V's vertical ionisation energy. Its peak is 13% above that on Hartree–Fock's levels, and its rate at kT = 3 eV is 23% above theirs."}, "in_ωB97M-V": {"dipole_moment_D": 3.27, "mean_polarisability_Å³": 17.8}, "atoms_in_ωB97X-D3(BJ)_Å": "Sb 0.000 0.000 0.000; C -2.804 0.046 -0.924; C -1.492 -0.542 -1.455; C -1.533 -2.074 -1.439; C -1.174 -0.013 -2.850; H -2.776 1.148 -0.910; H -3.034 -0.306 0.097; H -3.645 -0.260 -1.571; H -0.586 -2.507 -1.799; H -1.734 -2.474 -0.430; H -2.340 -2.437 -2.100; H -1.970 -0.320 -3.552; H -1.116 1.086 -2.862; H -0.219 -0.410 -3.225; Cl 0.074 2.276 -0.537; Cl 1.850 -0.687 -1.255", "run_times": ["ωB97X-D3(BJ) relaxations of a neutral species, with its vibrations, and its single points in four functionals and with spin–orbit coupling, and its ions at that structure, its Hartree–Fock orbitals and its dipole in small fields, in PySCF (16 atoms): 911 s on 8 vCPUs (AMD EPYC).", "ωB97X-D3(BJ) single points of a neutral and its cation, with the neutral's Hartree–Fock orbitals and G0W0 levels, in PySCF (16 atoms): 172 s on 8 vCPUs (AMD EPYC)."]}